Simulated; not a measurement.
{"formula": "SrHfSi3O9", "space_group": "P-6c2", "property": "spin–orbit splittings at the band edges", "method": {"name": "r²SCAN with spin–orbit coupling", "program": "dft", "known_error": "In our tests on 11 semiconductors with no atom heavier than tellurium, r²SCAN's split-off energies were typically 5% under the measured ones (in Carrier and Wei, arXiv:cond-mat/0403409), while its gaps are usually too narrow, and its spin splittings have had only one test against measurement (Sakano et al., arXiv:1205.3005)."}, "notes": ["The bands, and so the gap, were made self-consistent with spin–orbit coupling, with no atom moved.", "The remaining notes are on the crystal's structure and ground state.", "The gap in r²SCAN is typically 20 to 30% too narrow, by our tests."], "structure": {"cell": {"a": 6.622, "c": 10.036}, "sites": [["Sr", "2a", 0, 0, 0], ["Hf", "2c", "1/3", "2/3", 0], ["Si", "6k", 0.4333, 0.052, 0.25], ["O", "6k", 0.419, 0.2912, 0.25], ["O", "12l", 0.0877, 0.394, 0.1157]], "relaxed_in": "r²SCAN", "starting_structure": "a guess, made by putting other elements into another crystal's structure, and relaxing or resizing it with learned potentials"}, "values": {"r²SCAN_gap_without_the_coupling_eV": 5.4, "r²SCAN_gap_with_the_coupling_eV": 5.4, "valence_top_at": "K", "conduction_bottom_at": "Γ", "valence_spin_splitting_meV": 4, "conduction_spin_splitting_meV": 0, "conduction_spin_splitting_coefficient_α_eV_Å": "under 0.05"}, "ground_state": {"method": "r²SCAN", "program": "dft", "energy_above_hull_meV_per_atom": 2, "magnetic_order": "none"}, "notes_on_the_results": {"notes": ["Without the coupling, neither edge is a threefold level that lies clear of the other bands, so no split-off energy is given.", "Spins at the valence edge: the band's two branches lie 4.1 meV apart. The edge is a valley away from the k-points at which time reversal makes them meet, so it has no linear coefficient.", "Spins at the conduction edge: the band's two branches lie within 1 meV of each other. Near Γ they have no splitting that is linear in k, or one with a coefficient under 0.05 eV Å."]}, "run_times": {"this_property": ["r²SCAN+SOC single point with band energies (28 atoms, 48 k-points, with a search for the band edges over many further k-points): 80 s on 16 vCPUs (AMD EPYC)."]}}